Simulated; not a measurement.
{"reaction": "SnMe2(OMe)2 → SnMe2(OMe) + OMe", "what": "Loss of OMe from dimethoxodimethyltin as a radical, in the gas", "ligands": {"Me": "methyl", "OMe": "methoxo"}, "about": "Each species is calculated as one uncharged molecule in vacuum, in its lowest form found, whatever its form in a real solid, liquid or vapour. Molecules are chosen to fill series, and some have never been made.", "series": ["Loss of OMe from MMe2(OMe)2 as a radical, in the gas", "Loss of X from SnMe2X2 as a radical, in the gas", "Loss of OMe from Sn(OMe)ₙMe₄₋ₙ as a radical, in the gas"], "method": {"program": "The DFT code, in Gaussian basis sets, with all electrons and scalar relativity (X2C).", "structures": "Shapes, conformers and spins were searched with the learned potential OrbMol-v2. The lowest few of each spin were then relaxed in PBE0-D3(BJ), which also gave the harmonic vibrations. That used x2c-TZVPPall on C and H, and the energies' basis on other atoms.", "energies": "Single points on those structures, each with a search for lower electronic states, in x2c-TZVPPall (quadruple zeta from K on) with added diffuse functions, and with no counterpoise correction. Open shells are unrestricted, and so is a singlet where that lowers it. Each species has the spin that is lowest in ωB97M-V, which is the main method. ωB97M(2) is a double hybrid.", "CCSD(T)": "On restricted Hartree–Fock orbitals, in x2c-TZVPPall, plus MP2's change on going to x2c-QZVPPall with added diffuse functions. Hf to Hg instead have cc-pwCVTZ-PP and cc-pwCVQZ-PP, with core potentials. The valence is correlated, with any shells just under it, and the rest is frozen. It isn't extrapolated to a complete basis.", "thermal_terms": "An ideal gas at 1 bar, of rigid rotors with PBE0-D3(BJ)'s unscaled harmonic vibrations. The entropy of modes under about 100 cm⁻¹ is damped by Grimme's formula. Only one conformer counts, so entropies and free energies of floppy molecules are rough. All the methods share these terms, and the spin–orbit shift.", "charges_and_bond_orders": "Intrinsic charges and spin populations come from the DFT code's own form of intrinsic atomic orbitals, and bond orders are Wiberg–Mayer indices in similar orbitals.", "spin_orbit_coupling": "Its shift is that of self-consistent two-component PBE0, in a triple-zeta basis with spin–orbit core potentials on heavy atoms. A light degenerate radical has its first-order lowering instead, and a free F, Cl or Br atom has its hydride's shift plus that lowering (an atom's from the DFT code's built-in PBE atom)."}, "check_against_measurements": "This reaction counts as unchecked, as the check had too few cases like it. On 36 measured main-group bond enthalpies (nearly all to H, halogens or alkyls, and none of them to Ga or In), ωB97M-V is off by a mean of 10 kJ/mol (3.1%), and passes the marks that were set beforehand.", "check_of_the_search": "Of 139 random reactions that were searched again, with 2.5 times the effort and other random starts, 0 of 263 species and 2 of 32 saddles came out over 4 kJ/mol lower. The largest fall in a barrier was 41 kJ/mol (13%). The reaction enthalpies moved by a mean of 0.1 kJ/mol (0.04%). That leaves out 1 whose repeat hadn't ended.", "products_less_reactants": {"enthalpy_at_298_K_kJ_per_mol": {"ωB97M-V": 332.8, "PBE0-D3(BJ)": 315.1, "r²SCAN-D4": 308.6, "ωB97M(2)": 343.5, "CCSD(T)": 346.7}, "agreement": "The 5 values agree on its sign. They span 38 kJ/mol, or 11% of ωB97M-V's.", "its_parts_kJ_per_mol": {"ωB97M-V electronic energy": 348.7, "spin–orbit shift": -1.1, "PBE0-D3(BJ) zero-point energy": -16.2, "heating to 298 K": 1.4}, "PBE0-D3(BJ)_entropy_at_298_K_J_per_mol_K": 173, "ωB97M-V_Gibbs_energy_at_1_bar_kJ_per_mol": {"298 K": 281, "500 K": 244, "700 K": 207}, "D3(BJ)_dispersion's_part_of_PBE0's_value_kJ_per_mol": 9.0}, "the_broken_bond_in_PBE0-D3(BJ)": {"ligand": "OMe", "distances_Å": {"Sn–O": 1.974}, "bond_order": 0.69, "relaxed_force_constant_N_per_m": 305, "ligand's_intrinsic_charge_e": -0.51, "ligand's_Bader_charge_e": -0.67, "electronic_energy_to_part_the_unrelaxed_fragments_kJ_per_mol": 349, "their_relaxation_afterwards_kJ_per_mol": {"the rest": -14, "the ligand": -5}}, "ceilings_on_the_rate": {"method": "A rough ceiling, as no path was searched: the equilibrium constant, times the rate at which the two products would rejoin if every collision of hard spheres 5 Å across did so, and at most kT/h. A barrier to rejoining, a change of spin or the need to line up makes the real rate lower, perhaps by powers of ten. It's the forward rate alone, in the high-pressure limit, so a small molecule at a reactor's pressure can be far slower, and a surface far faster. The rates aren't checked against measurements, and an error of 10 kJ/mol changes one 8-fold at 300 °C. The methods share their entropies, whose error can be tenfold too, and isn't in the spread.", "200 °C": {"log10_of_the_rate_per_s": {"ωB97M-V": -17.6, "PBE0-D3(BJ)": -15.7, "r²SCAN-D4": -15.0, "ωB97M(2)": -18.8, "CCSD(T)": -19.2}, "spread_across_methods_in_powers_of_ten": 4.2, "in_ωB97M-V": {"set_by": "the products' parting", "ΔH_kJ_per_mol": 332, "log10_of_the_prefactor_of_exp(−ΔH/RT)_per_s": 19.0}}, "300 °C": {"log10_of_the_rate_per_s": {"ωB97M-V": -11.2, "PBE0-D3(BJ)": -9.6, "r²SCAN-D4": -9.0, "ωB97M(2)": -12.2, "CCSD(T)": -12.4}, "spread_across_methods_in_powers_of_ten": 3.5, "in_ωB97M-V": {"set_by": "the products' parting", "ΔH_kJ_per_mol": 331, "log10_of_the_prefactor_of_exp(−ΔH/RT)_per_s": 19.0}}, "400 °C": {"log10_of_the_rate_per_s": {"ωB97M-V": -6.7, "PBE0-D3(BJ)": -5.3, "r²SCAN-D4": -4.8, "ωB97M(2)": -7.5, "CCSD(T)": -7.7}, "spread_across_methods_in_powers_of_ten": 3.0, "in_ωB97M-V": {"set_by": "the products' parting", "ΔH_kJ_per_mol": 330, "log10_of_the_prefactor_of_exp(−ΔH/RT)_per_s": 19.0}}}, "species": [{"species": "SnMe2(OMe)2", "name": "dimethoxodimethyltin", "formula": "C4H12O2Sn", "spin": "singlet", "starts_relaxed": {"by the learned potential": 32, "by DFT, until clearly higher": 2}, "in_PBE0-D3(BJ)": {"bonds_to_the_centre": [{"ligand": "Me", "count": 2, "distances_Å": {"Sn–C": 2.125}, "bond_order": 0.87, "relaxed_force_constant_N_per_m": 224, "ligand's_intrinsic_charge_e": -0.26}, {"ligand": "OMe", "count": 2, "distances_Å": {"Sn–O": 1.974}, "bond_order": 0.69, "relaxed_force_constant_N_per_m": 305, "ligand's_intrinsic_charge_e": -0.51}], "angles_degrees": {"C–Sn–C": [123], "C–Sn–O": [104, 111], "O–Sn–O": [104]}, "centre's_charge_e": {"intrinsic": 1.54, "Bader": 2.0}, "dipole_moment_D": 1.72, "highest_filled_level_eV": -7.34, "orbital_gap_eV": 6.8, "zero_point_energy_kJ_per_mol": 406.3, "entropy_at_298_K_J_per_mol_K": 476, "strongest_harmonic_infrared_bands_[cm⁻¹,km/mol]": [[1110, 186], [1120, 201], [2981, 173], [3032, 95], [3078, 94]], "atoms_Å": "Sn 0.000 0.000 0.000; C -1.729 -0.226 -1.214; H -2.405 -0.925 -0.723; H -1.455 -0.613 -2.194; H -2.232 0.733 -1.330; C 1.592 1.314 -0.505; H 2.040 1.008 -1.450; H 2.345 1.261 0.280; H 1.227 2.336 -0.590; C 0.157 -2.814 0.793; O 0.895 -1.738 0.274; H -0.388 -2.549 1.708; H -0.572 -3.206 0.071; H 0.848 -3.625 1.039; C 0.137 0.490 2.883; O -0.731 0.437 1.780; H 0.802 1.364 2.848; H 0.764 -0.406 2.970; H -0.462 0.568 3.795"}}, {"species": "SnMe2(OMe)", "name": "methoxodimethyltin", "formula": "C3H9OSn", "spin": "doublet", "⟨S²⟩_in_ωB97M-V": 0.753, "starts_relaxed": {"by the learned potential": 24, "by DFT, until clearly higher": 1}, "in_PBE0-D3(BJ)": {"bonds_to_the_centre": [{"ligand": "Me", "count": 1, "distances_Å": {"Sn–C": 2.157}, "bond_order": 0.91, "relaxed_force_constant_N_per_m": 191, "ligand's_intrinsic_charge_e": -0.25}, {"ligand": "Me", "count": 1, "distances_Å": {"Sn–C": 2.171}, "bond_order": 0.88, "relaxed_force_constant_N_per_m": 181, "ligand's_intrinsic_charge_e": -0.27}, {"ligand": "OMe", "count": 1, "distances_Å": {"Sn–O": 1.989}, "bond_order": 0.77, "relaxed_force_constant_N_per_m": 283, "ligand's_intrinsic_charge_e": -0.49}], "angles_degrees": {"C–Sn–C": [112], "C–Sn–O": [100, 105]}, "centre's_charge_e": {"intrinsic": 1.01, "Bader": 1.34}, "centre's_intrinsic_spin_population": 0.69, "dipole_moment_D": 1.63, "highest_filled_level_eV": -5.59, "orbital_gap_eV": 2.81, "zero_point_energy_kJ_per_mol": 294.6, "entropy_at_298_K_J_per_mol_K": 415, "strongest_harmonic_infrared_bands_[cm⁻¹,km/mol]": [[527, 69], [773, 40], [1121, 200], [2977, 102], [3027, 59]], "atoms_Å": "Sn 0.000 0.000 0.000; C 0.793 -1.089 -1.685; H 1.266 -0.397 -2.379; H -0.044 -1.585 -2.178; H 1.520 -1.830 -1.352; C -1.190 -1.275 1.292; H -0.564 -2.071 1.695; H -1.618 -0.703 2.113; H -1.989 -1.706 0.687; C -2.339 1.828 -0.246; O -1.330 1.147 -0.935; H -3.064 2.209 -0.972; H -1.952 2.689 0.315; H -2.884 1.186 0.460"}}, {"species": "OMe", "name": "methoxyl radical", "formula": "CH3O", "smiles": "C[O]", "spin": "doublet", "⟨S²⟩_in_ωB97M-V": 0.754}], "run_times": ["search over shapes, conformers and spins, with the learned potential OrbMol-v2, 3 runs (5 to 19 atoms): 16 to 169 s each on 4 vCPUs (AMD EPYC).", "PBE0-D3(BJ) relaxations and vibrations, in the DFT code (19 atoms): 229 s on 8 vCPUs (AMD EPYC).", "single points in four functionals, with PBE0's charges and bond orders, in the DFT code (19 atoms): 115 s on 8 vCPUs (AMD EPYC).", "PBE0-D3(BJ) relaxations and vibrations, in the DFT code, 2 runs (5 to 14 atoms): 26 to 270 s each on 4 vCPUs (AMD EPYC).", "single points in four functionals, with PBE0's charges and bond orders, in the DFT code, 2 runs (5 to 14 atoms): 17 to 75 s each on 4 vCPUs (AMD EPYC).", "PBE0 single points without and with spin–orbit coupling, in the DFT code (19 atoms): 16 s on 8 vCPUs (AMD EPYC).", "CCSD(T) in a triple-zeta basis, and MP2 in a quadruple-zeta one, in the DFT code, 2 runs (14 to 19 atoms): 283 to 358 s each on 16 vCPUs (AMD EPYC).", "PBE0 single points without and with spin–orbit coupling, in the DFT code, 2 runs (5 to 14 atoms): 7 to 50 s each on 4 vCPUs (AMD EPYC).", "CCSD(T) in a triple-zeta basis, and MP2 in a quadruple-zeta one, in the DFT code (5 atoms): 16 s on 4 vCPUs (AMD EPYC).", "PBE0-D3(BJ) single points of the two unrelaxed fragments, in the DFT code (14 atoms): 9 s on 4 vCPUs (AMD EPYC)."]}